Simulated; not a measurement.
{"formula": "Ba2(HF)3(AsF6)(BF4)2F", "space_group": "P6_3/mmc", "property": "orbital make-up of the electronic states", "method": {"name": "r²SCAN, with Löwdin's projections of the states", "program": "our DFT code", "known_error": "In our tests on 61 crystals, our DFT code and VASP agreed within 0.05 eV on a centre and 1 point on a share nine times in ten, but another choice of orbitals often changes a share by 10 to 60% of itself, and typically moves a centre by 0.1 eV, or by 0.3 for an early metal's d and 0.7 for a metal's p."}, "notes": ["Our DFT code projects the states on free atoms' orbitals, made orthogonal by Löwdin's method, and our own script averages over energy, so counts and shares are approximate.", "A shell's centre is the mean energy of the middle 80% of its filled states, over all its element's atoms, and its marks are the means around their 10% and 90% points. Its count includes its share of the bonds, so a formally empty shell has one too.", "What a shell has below the lowest energy that is counted, as in the 2s bands of N, O and F, is left out, so its count can be short.", "Energies are from the valence-band top, and states are counted down to −12 eV, or −17 for Ba 5p and As 4s. A shell may have gaps between its marks, so its centre is a mean and needn't be a level. Weight in a distant band can pull a mark far out, and the centre too.", "The shares of the highest filled and the lowest empty state are means over any states that are degenerate with them. Those within 0.3 eV can differ, since a flatter band nearby can outweigh that state.", "The rest of the states lies in shells that aren't named, such as most elements' outer s, or in no orbital, as between the atoms. Most metals' empty p shells aren't projected on, so their neighbours' counts and shares take in part of that weight.", "The empty d shell of Ba is projected on for the shares, and not for the counts.", "The d shell of Ba is wide enough to take in part of the neighbours' states, so its weight in the filled states can be too high.", "These states are calculated without spin–orbit coupling, which would split Ba 5p.", "The remaining notes are on the crystal's structure and ground state.", "The gap of a halide in r²SCAN is typically 25 to 35% too narrow, by our tests."], "values": {"filled_shells": {"Ba 5p": {"electrons_per_atom": 6.0, "centre_eV": -8.24, "lower_mark_eV": -8.5, "upper_mark_eV": -6.1}, "B 2p": {"electrons_per_atom": 0.8, "centre_eV": -3.98, "lower_mark_eV": -4.1, "upper_mark_eV": -3.1}, "As 4s": {"electrons_per_atom": 0.6, "centre_eV": -8.92, "lower_mark_eV": -9.2, "upper_mark_eV": -8.0}, "As 4p": {"electrons_per_atom": 0.9, "centre_eV": -5.02, "lower_mark_eV": -5.2, "upper_mark_eV": -4.4}, "H 1s": {"electrons_per_atom": 0.3, "centre_eV": -5.24, "lower_mark_eV": -5.7, "upper_mark_eV": -4.0}, "F 2p": {"electrons_per_atom": 5.6, "centre_eV": -1.88, "lower_mark_eV": -4.9, "upper_mark_eV": -0.3}}, "shares_within_0.3_eV_of_the_valence_band_top_percent": {"F 2p": 99}, "shares_within_0.3_eV_of_the_conduction_band_bottom_percent": {"As 4s": 44, "F 2p": 37, "Ba 5d": 7, "the rest": 11}, "shares_of_the_highest_filled_state_percent": {"F 2p": 100}, "shares_of_the_lowest_empty_state_percent": {"As 4s": 42, "F 2p": 34, "Ba 5d": 2, "the rest": 22}}, "structure": {"cell": {"a": 6.92, "c": 17.444}, "sites": [["Ba", "4f", "1/3", "2/3", 0.1236], ["B", "4f", "1/3", "2/3", 0.6105], ["As", "2a", 0, 0, 0], ["H", "6h", 0.1124, 0.2248, 0.25], ["F", "2b", 0, 0, 0.25], ["F", "4f", "1/3", "2/3", 0.5296], ["F", "6h", 0.1959, 0.3918, 0.25], ["F", "12k", 0.1182, 0.2364, 0.0577], ["F", "12k", 0.4435, 0.887, 0.6367]], "relaxed_in": "r²SCAN", "starting_structure": "a calculated one from the Materials Project"}, "ground_state": {"method": "r²SCAN", "program": "our DFT code", "energy_above_hull_meV_per_atom": 0, "magnetic_order": "none"}, "notes_on_the_results": {"notes": ["The highest energy at which Ba 5p holds most of the states is −7.86 eV, and the next band begins 2.15 eV above that."]}, "run_times": {"this_property": ["Our DFT code, r²SCAN single point with density of states, 2 runs (52 atoms, 75 k-points, 400-point k-mesh for the density of states): 68 to 75 s each on 16 vCPUs (AMD EPYC).", "Of these, the runs added for the analysis of the shells (methods run: r²SCAN) used 20 vCPU-minutes.", "Of these, the runs added for the analysis of the band edges (methods run: r²SCAN) used 18 vCPU-minutes.", "A calculation may also rest on runs that weren't added for it."]}}